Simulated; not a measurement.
{"formula": "PbFeO(BO3)", "space_group": "Pnma", "property": "relaxed structure and ground state", "method": {"name": "LAK", "program": "VASP 6.6.1", "in_general": "The crystal is relaxed with density functional theory in VASP, a plane-wave PAW code, using LAK, a meta-GGA functional, with spin. DFT starts from a learned potential's guess (PET-MAD or PET-OMat) where that lies near the starting structure, and from the starting structure too where the guess goes far. A few collinear magnetic orders are tried wherever a moment survives, and the relaxation keeps the starting symmetry unless such an order lowers it. All this is at 0 K, for perfectly ordered crystals, without zero-point energy, spin–orbit coupling, a Hubbard U or long-range dispersion forces. VASP gives the energies, forces and stresses, and our own optimiser moves the atoms and the cell, with the stress corrected for the finite cutoff.", "caveats": ["Spin–orbit coupling, which is left out, may narrow this gap. In our tests on 186 insulators with lead, pooled over methods from PBE and r²SCAN to hybrids and G₀W₀, it took 0.3 eV off the gap in the median, and up to 1.4."]}, "values": {"volume_Å3_per_atom": 12.9, "density_g_per_cm3": 6.21, "formation_energy_eV_per_atom": -2.011, "band_gap_eV": 1.98, "least_direct_gap_eV": 2.01, "magnetic_order": "antiferromagnetic", "net_spin_moment_μB_per_formula_unit": 0.0, "largest_atomic_spin_moment_μB": 3.91}, "structure": {"cell": {"a": 7.022, "b": 6.044, "c": 8.511}, "sites": [["Pb", "4c", 0.057, 0.25, 0.3556], ["Fe", "4a", 0, 0, 0], ["B", "4c", 0.2801, 0.25, 0.7655], ["O", "4c", 0.1858, 0.25, 0.9082], ["O", "4c", 0.3967, 0.25, 0.3881], ["O", "8d", 0.1706, 0.5516, 0.1949]], "relaxed_in": "LAK", "starting_structure": "a measured one from the Crystallography Open Database", "before_relaxation": {"space_group": "Pnma", "cell": {"a": 7.009, "b": 5.941, "c": 8.334}, "sites": [["Pb", "4c", 0.0562, 0.25, 0.357], ["Fe", "4a", 0, 0, 0], ["B", "4c", 0.28, 0.25, 0.7657], ["O", "4c", 0.182, 0.25, 0.9106], ["O", "4c", 0.3929, 0.25, 0.3845], ["O", "8d", 0.1697, 0.5494, 0.195]]}}, "measured": ["Measured at an unlisted temperature: a = 7.009 Å, b = 5.941 Å and c = 8.334 Å (Park et al., Chemistry of Materials, 2003; COD 4000265). The relaxed volume is 4.1% larger. In the measured cell, the relaxed fractional coordinates put every atom within 0.04 Å of its measured place."], "notes_on_the_results": {"notes": ["Relaxed PbFeO(BO₃): space group Pnma, 28 atoms in the primitive cell, 12.90 Å³ per atom, 6.21 g/cm³", "Neighbours: Pb has 4 O (1 at 2.36, 1 at 2.40 and 2 at 2.42 Å) [PbO₄, all to one side, with angles of 70, 75, 98 and 125°]. Fe has 6 O (2 at 1.93, 2 at 2.07 and 2 at 2.14 Å) [FeO₆ octahedron, uneven bonds, angles 82 to 98°]. B has 3 O (1 at 1.38 and 2 at 1.39 Å). O1 has 1 B at 1.38 Å and 2 Fe at 2.14 Å. O2 has 2 Fe at 1.93 Å (103° apart) and 2 Pb at 2.36 and 2.40 Å. O3 has 1 B at 1.39 Å, 1 Fe at 2.07 Å (B–O–Fe 129°) and 1 Pb at 2.42 Å. The shortest Fe–Fe distance is 3.02 Å, Pb–Fe 3.41 Å and Pb–Pb 3.94 Å.", "Formation energy: −2.011 eV per atom, from fcc Pb (space group Fm-3m), ferromagnetic bcc Fe (space group Im-3m), α-rhombohedral B (space group R-3m) and O₂ molecules.", "Magnetism: antiferromagnetic, with no net moment. Spins are opposed in all of the Fe–Fe pairs at 3.02 Å. The spins form alternating (010) layers, 3.0 Å apart. The moments within atomic spheres, whose radii are about 0.4 of each atom's shortest bond and so grow with it, are Fe ±3.91, O3 ±0.06 μB.", "This is the lowest state found from 13 collinear starts. On the structure relaxed from parallel spins, rougher runs with fewer k-points give the states these energies in meV per Fe, by the share of Fe–Fe pairs that are opposed: this order (all at 3.02 Å, none at 5.52 Å and none at 7.04 Å), −55; all at 3.02 Å, half at 5.52 Å and all at 7.04 Å, −48; all at 3.02 Å, half at 5.52 Å and none at 7.04 Å, −46; all at 3.02 Å, all at 5.52 Å and none at 7.04 Å, −36; parallel, 0. With each relaxed and with the full k-points, this state lies 59 meV per Fe below parallel spins. The list leaves out further states, from −35 up.", "Band gap (LAK): 1.98 eV, indirect, from the zone-boundary point k = (0.5, 0.5, 0.5) to the zone-boundary point k = (0, 0.5, 0). The least direct gap is 2.01 eV, at the zone-boundary point k = (0, 0.5, 0). Spin–orbit coupling, which is left out, may narrow this gap. In our tests on 186 insulators with lead, pooled over methods from PBE and r²SCAN to hybrids and G₀W₀, it took 0.3 eV off the gap in the median, and up to 1.4. Here k is in the reciprocal axes of the conventional cell."]}, "run_times": {"this_calculation": ["The learned potential PET-OMat, first guess at the structure, which DFT may not use (28 atoms): 12 s on 4 vCPUs (Intel Xeon).", "VASP, LAK single point, 4 runs (28 atoms, light settings): from 10 min (3×3×3 k-mesh) to 23 min (16 k-points, spin-polarised) on 4 vCPUs, summing to 67 min.", "VASP, LAK single point, 13 runs (spin-polarised): from 4.1 min (28 atoms, 3×3×3 k-mesh, light settings) to 38 min (56 atoms, 8 k-points, light settings) on 16 vCPUs, summing to 4.7 h.", "The learned potential PET-OMat, finite-difference Hessian to precondition DFT's relaxation, 2 runs (28 atoms): 11 to 15 s each on 4 vCPUs (AMD EPYC).", "VASP, LAK relaxation, 2 runs (28 atoms, 3×3×3 k-mesh, spin-polarised): 24 min (4 steps) and 25 min (3 steps) on 16 vCPUs (Intel Xeon).", "VASP, LAK single point with band energies (28 atoms, 72 k-points, bands at 119 k-points, spin-polarised): 51 min on 32 vCPUs (AMD EPYC).", "Together these used 121 vCPU-hours."]}}